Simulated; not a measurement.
{"formula": "Mg2GeS4", "space_group": "Pnma", "property": "point defect", "of": {"defect": "Ge on S's site", "site": ["S", "8d", 0.167, 0.5179, 0.2492]}, "method": {"name": "HSE06 supercell at one k-point, with the atoms held where r²SCAN left them after a search in PBEsol, and corrected for its size", "program": "VASP 6.6.1, with our DFT code for the band gap and the permittivities, and pydefect 0.10.1 for the correction", "known_error": "This sort of defect wasn't checked systematically, but donors' levels deeper than 0.1 eV were 0.3 eV from measured ones on average, and anion vacancies' 0.5 eV."}, "notes": ["Each charge's spin was chosen at a k-point that splits degenerate levels, and in PBEsol unless another came close there, so a higher one may be the true one. Only the nearest neighbours are listed, so longer bonds may be left out.", "The remaining notes are on the crystal's structure and ground state.", "The gap in r²SCAN is typically 20 to 30% too narrow, by our tests."], "caution": "Some of these results are doubtful; see the notes after them.", "structure": {"cell": {"a": 12.83, "b": 7.463, "c": 6.024}, "sites": [["Mg", "4a", 0, 0, 0], ["Mg", "4c", 0.2307, 0.25, 0.4957], ["Ge", "4c", 0.4107, 0.25, 0.913], ["S", "4c", 0.0685, 0.25, 0.744], ["S", "4c", 0.4075, 0.25, 0.2763], ["S", "8d", 0.167, 0.5179, 0.2492]], "relaxed_in": "r²SCAN", "starting_structure": "a calculated one from the Materials Project"}, "values": {"host_band_gap_eV": 3.5, "stable_charges": [3, 2, 1, 0, -1, -2], "transition_levels": [{"charges": "+3/+2", "above_valence_band_eV": 0.79, "below_conduction_band_eV": 2.71}, {"charges": "+2/+1", "above_valence_band_eV": 1.37, "below_conduction_band_eV": 2.12}, {"charges": "+1/0", "above_valence_band_eV": 1.94, "below_conduction_band_eV": 1.56}, {"charges": "0/-1", "above_valence_band_eV": 2.5, "below_conduction_band_eV": 1.0}, {"charges": "-1/-2", "above_valence_band_eV": 3.31, "below_conduction_band_eV": 0.18}]}, "ground_state": {"method": "r²SCAN", "program": "our DFT code", "energy_above_hull_meV_per_atom": 0, "magnetic_order": "none"}, "notes_on_the_results": {"notes": ["Charges from +4 to −2 were calculated, in a supercell of 56 atoms whose images lie 9.6 Å apart. There, at one mean-value k-point, away from Γ, VASP relaxed 25 defect structures with PBEsol, and then, with r²SCAN, the best at each charge that the defect held. A relaxation stops, often at its first step in the second functional, once it is predicted to gain under 4 meV more in the first or 8 meV in the second, and that gain is counted. One that runs out of steps may have up to 50 meV left. The size correction (after Kumagai and Oba) uses a static permittivity of 8.8 to 10.0 by axis. Of three sites it is on the one that is lowest at a charge of −2, by 0.38 and 0.54 eV in PBEsol. Its other charges were started only there, and on another site its levels may differ.", "VASP then ran HSE06 on seven of the defect's structures and on the perfect cell, with the atoms held. Those are the states that were stable in r²SCAN or might become so, and the hybrid hasn't tested any other charge. The valence-band top is the perfect cell's highest level, moved by r²SCAN's step from its k-point to the true top, and the gap of 3.5 eV is HSE06's by our DFT code.", "As the Fermi level rises through the gap, the defect's charge goes from +3 to +2, then +1, then 0, then −1, then −2. (+3/+2) lies 0.79 eV above the valence-band top and 2.71 eV below the conduction-band bottom. (+2/+1) lies 1.37 eV above the valence-band top and 2.12 eV below the conduction-band bottom. (+1/0) lies 1.94 eV above the valence-band top and 1.56 eV below the conduction-band bottom. (0/−1) lies 2.50 eV above the valence-band top and 1.00 eV below the conduction-band bottom. (−1/−2) lies 3.31 eV above the valence-band top and 0.18 eV below the conduction-band bottom.", "Counting from the valence-band top, the study from r²SCAN's energies, in the same gap, has (+3/+2) at 0.85 eV; (+2/+1) at 1.39 eV; (+1/0) at 1.90 eV; (0/−1) at 2.55 eV; (−1/−2) at 3.30 eV.", "At a charge of −2, it has 1 Ge at 2.32 Å and 3 Mg at 2.59 to 2.71 Å, where S had 1 Ge at 2.23 Å and 3 Mg at 2.62 to 2.66 Å, and lies 0.3 Å off the site. At a charge of −1, with one unpaired electron and 67% of the atoms' spin on one Ge, it has 1 Ge at 2.38 Å and 3 Mg at 2.61 to 2.88 Å, where S had 1 Ge at 2.23 Å and 3 Mg at 2.62 to 2.66 Å, and lies 0.3 Å off the site. At a charge of 0, with two unpaired electrons and 67% of the atoms' spin on one Ge, it has 1 Ge at 2.43 Å and 3 Mg at 2.71 to 2.90 Å, where S had 1 Ge at 2.23 Å and 3 Mg at 2.62 to 2.66 Å, and lies 0.3 Å off the site. At a charge of +1, with one unpaired electron and 64% of the atoms' spin on one Ge, it has 1 S at 2.44 Å, 1 Ge at 2.52 Å and 2 Mg at 2.67 to 2.89 Å, where S had 1 Ge at 2.23 Å and 3 Mg at 2.62 to 2.66 Å (of which 1 Mg is now 3.61 Å away), and lies 0.9 Å off the site. At a charge of +2, it has 3 S at 2.38 to 2.46 Å, where S had 1 Ge at 2.23 Å and 3 Mg at 2.62 to 2.66 Å (of which 3 Mg are now 3.25 to 3.79 Å away and 1 Ge is now 3.42 Å away), and lies 1.8 Å off the site, and one Mg atom has moved 1.3 Å away from the defect's site.", "That near the conduction-band bottom, and at so high a charge, (−1/−2) may not lie in the gap at all, given the error of the correction for the cell's size.", "In the study in r²SCAN, the last electron at a charge of −2 is bound hardly more deeply, if at all, than one that traps itself in the perfect crystal, which gains perhaps 0.16 eV with its self-interaction avoided. So it may belong or pass to the host, and that charge may not be stable. HSE06 often makes so wide a gap too narrow, by a few tenths of an eV or, in the widest, by over 2 eV, so levels may lie further from one edge or both than is given, and one just inside the true gap may be missed."]}, "run_times": {"this_property": ["Our DFT code, r²SCAN single point (28 atoms, 18 k-points): 12 s on 4 vCPUs (AMD EPYC).", "Our DFT code, HSE06 single point with band energies (28 atoms, 18 k-points, bands at 1 k-point): 98 s on 32 vCPUs (AMD EPYC).", "Our DFT code, r²SCAN single point with band energies (28 atoms, 32 k-points, bands at 4 k-points): 22 s on 4 vCPUs (AMD EPYC).", "Our DFT code, r²SCAN DFPT Γ-point phonons, permittivity and Born charges with their ground state (28 atoms, 36 k-points, further k-points of its own for the field's response): 2.9 min on 16 vCPUs (AMD EPYC).", "pydefect, finite-size charge corrections, 32 runs: 2 to 3 s each on 4 vCPUs, summing to 69 s.", "Its runs, timed or not, include those on the perfect crystal, and the semilocal search for the defect's structures."]}}